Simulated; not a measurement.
{"formula": "CaHgF5", "space_group": "C2/c", "property": "magnetic ground state among collinear orders", "method": {"name": "r²SCAN", "program": "dft", "known_error": "On insulators without a U in our tests, it told rightly whether a magnet has a net moment or is an antiferromagnet in 124 of 135, missed measured ordered moments by 0.4 μB on average, and gave an order to 9 of 22 that really have none. Its competing phases and elements may have used any of our builds. Put on one zero, their energies agreed within 0.13 meV per atom in nine of ten, but about one magnetic run in fifty ended in another state."}, "notes": ["The moments are spins alone, and a site's is that within a sphere whose radius is about 0.4 of its atom's shortest bond.", "A label such as F1 counts that element's sites, in the structure's order.", "The values with spin–orbit coupling rest on a further run, with no atom moved and the spins started along c. All the others leave it out."], "caution": "Some of these results are doubtful; see the notes after them.", "values": {"magnetic_order": "antiferromagnetic", "kind_of_order_is_decided_in_this_method": true, "net_moment_μB_per_formula_unit": 0.0, "site_moments_μB": {"Hg": [0.33, -0.33], "F1": [0.06, -0.06], "F2": [0.11, -0.11], "F3": [0.16, -0.16]}, "with_spin_orbit": {"sizes_of_spin_moments_μB": {"Hg": 0.33, "F": 0.11}}, "without_it_on_the_same_k_points": {"sizes_of_spin_moments_μB": {"Hg": 0.33, "F": {"from": 0.06, "to": 0.16}}}, "list_of_orders": [{"order": "the ground state's order (spins opposed in none of the Hg–Hg pairs at 4.09 Å and half at 5.85 Å)", "energy_meV_per_magnetic_atom": -9.3}, {"order": "spins opposed in all of the Hg–Hg pairs at 4.09 Å and half at 5.85 Å", "energy_meV_per_magnetic_atom": -1.0}, {"order": "spins opposed in half of the Hg–Hg pairs at 4.09 Å and 3/4 at 5.85 Å", "energy_meV_per_magnetic_atom": -0.1}, {"order": "spins opposed in half of the Hg–Hg pairs at 4.09 Å and 1/4 at 5.85 Å", "energy_meV_per_magnetic_atom": 0.0}, {"order": "parallel spins", "energy_meV_per_magnetic_atom": 0}]}, "structure": {"cell": {"a": 9.455, "b": 6.867, "c": 8.189, "beta": 115.65}, "sites": [["Ca", "4e", 0, 0.4644, 0.25], ["Hg", "4a", 0, 0, 0], ["F", "4e", 0, 0.1384, 0.25], ["F", "8f", 0.0059, 0.3167, 0.9663], ["F", "8f", 0.2382, 0.0124, 0.6243]], "relaxed_in": "r²SCAN", "starting_structure": "a calculated one from the Alexandria database"}, "ground_state": {"method": "r²SCAN", "program": "dft", "energy_above_hull_meV_per_atom": 84}, "notes_on_the_results": {"notes": ["By their coarse meshes of k-points, the list's energies can be several meV off.", "Spins are parallel out to 4.09 Å, and opposed in half of the Hg–Hg pairs at 5.84 Å and in all at 6.87 Å. The spins form alternating (110) layers, 5.3 Å apart.", "This is the lowest state found from eight collinear starts. The list's distances and energies, per Hg, are from rougher runs with fewer k-points, on the structure relaxed from parallel spins. With the two compared states relaxed and with the full k-points, this state lies 9.7 meV per Hg below parallel spins. The list leaves out further states, from +0.3 up. In the list, the state at 0 is a metal.", "In r²SCAN, a gap as narrow as this crystal's is often half the real one, or less."]}}